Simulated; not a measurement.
{"formula": "WSe2", "space_group": "P6_3/mmc", "property": "point defect", "of": {"defect": "P on W's site"}, "method": {"name": "HSE06 supercell at one k-point, with the atoms relaxed from where r²SCAN+rVV10 left them after a search in PBEsol, and corrected for its size, with r²SCAN+rVV10's changes of energy in a larger supercell of 114 atoms", "program": "VASP 6.6.1, with our DFT code for the band gap and the permittivities, and pydefect 0.10.1 for the correction", "known_error": "This sort of defect wasn't checked systematically, but donors' levels deeper than 0.1 eV were 0.3 eV from measured ones on average, and anion vacancies' 0.5 eV; those tests had no larger supercell and no relaxation in the hybrid. This method failed a later check on impurities of many sorts, though it would have passed without the cases in Ge. It missed 11 of 52 measured levels, and we allowed at most a fifth. With each missed one put at a band edge, it was off by 17% of the gap on average, and a guess of mid-gap by 24%. That leaves out 54 more, which it hadn't settled or hadn't been run for. Of the 33 in hosts other than Ge it missed 2, and was off by 9%, against that guess's 24%."}, "notes": ["Charges from +1 to −3 were calculated, in a supercell of 54 atoms whose images lie 9.9 Å apart. There, at one mean-value k-point, away from Γ, VASP relaxed 26 defect structures with PBEsol, and then, with r²SCAN+rVV10, the best at each charge that the defect held. A relaxation stops, often at its first step in the second functional, once it is predicted to gain under 4 meV more in the first or 8 meV in the second, and that gain is counted. One that runs out of steps may have up to 50 meV left. The size correction (after Kumagai and Oba) uses a static permittivity of 6.4 to 14.6 by axis.", "Only the nearest neighbours are listed, so longer bonds may be left out.", "The remaining notes are on the crystal's structure and ground state.", "The gap in r²SCAN+rVV10 is typically 20 to 30% too narrow, by our tests."], "caution": "Some of these results are doubtful; see the notes after them.", "structure": {"cell": {"a": 3.3, "c": 13.149}, "sites": [["W", "2c", "1/3", "2/3", 0.25], ["Se", "4f", "1/3", "2/3", 0.6233]], "relaxed_in": "r²SCAN+rVV10", "starting_structure": "a measured one from the Crystallography Open Database"}, "values": {"host_band_gap_eV": 1.52, "stable_charges": [0, -1], "transition_levels": [{"charges": "0/-1", "above_valence_band_eV": 0.53, "below_conduction_band_eV": 0.99}], "capture_of_a_carrier": {"charge_before": 0, "captures": "electron", "zero_phonon_line_eV": 0.99, "relaxation_energy_eV": 0.04, "mean_phonon_energy_meV": null, "huang_rhys_factor": null, "classical_barrier_to_nonradiative_capture_eV": null, "emission_peak_if_radiative_eV": 0.95, "emission_width_at_300_K_eV": 0.11}}, "ground_state": {"method": "r²SCAN+rVV10", "program": "our DFT code", "energy_above_hull_meV_per_atom": 0, "magnetic_order": "none"}, "notes_on_the_results": {"notes": ["VASP then relaxed the perfect cell and five of the defect's structures in HSE06, on the same lattice but without dispersion forces. The perfect cell's atoms moved by up to 0.02 Å, which gained 0.13 eV, and the defect's structures were given the same moves beforehand. The valence-band top is the perfect cell's highest level, moved by r²SCAN's step from its k-point to the true top. The gap of 1.52 eV is HSE06's by our DFT code on r²SCAN's structure, plus the 0.02 eV by which relaxing widened it at the cell's k-point. These values leave out spin–orbit coupling, which narrows the ground state's gap by 0.08 eV.", "With r²SCAN+rVV10, VASP also relaxed the states that are stable or nearly so in a larger supercell, of 114 atoms whose images lie 14.4 Å apart, and corrected them likewise. That changed their energies by +0.24 eV at +1, +0.15 eV at 0, +0.01 eV at −1 and −0.08 eV at −2. HSE06 wasn't run in that cell, and its energies at those charges are given the same changes. A still larger cell might move a level by up to as much again, either way.", "As the Fermi level rises through the gap, the defect's charge goes from 0 to −1. (0/−1) lies 0.53 eV above the valence-band top and 0.99 eV below the conduction-band bottom. No positive state was found to be stable in the gap (though the crossing (+1/0) lies only 0.09 eV inside the valence band).", "Counting from the valence-band top, the study from r²SCAN+rVV10's energies, in HSE06's gap of 1.50 eV on r²SCAN's structure, has (0/−1) at 0.51 eV; (−1/−2) at 1.48 eV. Not all of that study's levels are settled.", "At a charge of 0, with one unpaired electron and 78% of the atoms' spin on four W, it has 5 Se at 2.36 to 2.67 Å and 2 W at 2.71 Å, where W had 6 Se at 2.52 Å (of which 1 Se is now 3.53 Å away), and lies 0.8 Å off the site. At a charge of −1, it has 5 Se at 2.37 to 2.68 Å and 2 W at 2.70 Å, where W had 6 Se at 2.52 Å (of which 1 Se is now 3.52 Å away), and lies 0.8 Å off the site.", "At a charge of −3 it can rearrange, but the best such structure that was found misses being stable by 0.73 eV where it comes nearest: it has 4 Se at 2.44 Å and 2 W at 2.72 to 2.77 Å, where W had 6 Se at 2.52 Å (of which 2 Se are now 3.07 to 3.10 Å away), and lies 0.7 Å off the site.", "The defect's own relaxation in HSE06 gained 0.11 eV at +1, 0.01 eV at 0, 0.01 eV at −1, 0.01 eV at −2 and 0.01 eV at −3.", "At a charge of 0 the defect can capture an electron from the conduction-band bottom, which frees 0.99 eV. The atoms then move, by 1.2 amu^½ Å in mass-weighted distance, and give 0.04 eV to phonons, so the emission peaks at 0.95 eV. They relax too little within the cell for the phonons' energy to be told from noise, but by a classical estimate the band is 0.11 eV wide at half its height at 300 K. As it came, that energy is 23 meV, for a Huang–Rhys factor of 1.9, which is only for information. The two states' parabolas cross 5.1 eV up, which is the classical barrier to capture without light. Any error in HSE06's gap passes into these energies. With so little relaxation the barrier can't be told from noise either. In our one test, HSE06 put the emission of C in GaN 0.6 eV too low.", "The functionals r²SCAN+rVV10, HSE06 and DD-RSH-CAM agree that this defect can turn negative (an acceptor level), and that it is stable at a charge of 0 and −1. A level counts here however deep it is, and needn't dope the crystal. Further charges may be stable in r²SCAN+rVV10. The one level that can be compared is (0/−1): r²SCAN+rVV10, HSE06 and DD-RSH-CAM put it 34%, 35% and 36% of the way up their gaps, and differ by 2% of the gap. These results aren't independent: each hybrid starts from r²SCAN+rVV10's structures and spins and tries no other charge, and r²SCAN+rVV10 takes HSE06's band edges.", "Across a series of dopants on W's site in this crystal, r²SCAN+rVV10, HSE06 and DD-RSH-CAM mostly agree on the trend of the levels that all three give as values. Among 15 dopants, 109 pairs of those levels have the same charges and lie at least 5% of the gap apart in some functional, and all three put 108 of these pairs in the same order. That leaves out any level that one of them doesn't settle, on which they may agree less. On whether a dopant can turn positive, negative, both or neither anywhere in the gap, they agree for 13 of the 15 whose stable charges all three give."]}, "run_times": {"this_property": ["Our DFT code, r²SCAN single point, 2 runs (6 atoms): 4 s (363 k-points) and 6 s (98 k-points) on 4 vCPUs.", "Our DFT code, r²SCAN single point with band energies, 3 runs (6 atoms): from 4 s (98 k-points, bands at 27 k-points) to 15 s (243 k-points, bands at 4 k-points) on 4 vCPUs, summing to 28 s.", "Our DFT code, HSE06 single point with band energies (6 atoms, 128 k-points, bands at 3 k-points): 21 s on 16 vCPUs (AMD EPYC).", "Our DFT code, r²SCAN DFPT Γ-point phonons, permittivity and Born charges with their ground state (6 atoms, 128 k-points, further k-points of its own for the field's response): 44 s on 4 vCPUs (AMD EPYC 9R45).", "pydefect, finite-size charge corrections, 38 runs: 1 to 3 s each on 4 vCPUs (AMD EPYC), summing to 90 s.", "Its runs, timed or not, include those on the perfect crystal, and the semilocal search for the defect's structures."]}}